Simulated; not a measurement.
{"formula": "FePt4", "space_group": "C2", "property": "relaxed structure and formation energy", "method": {"name": "r²SCAN", "program": "our DFT code", "known_error": "On magnetic metals in our tests, it missed measured formation enthalpies by 0.08 eV per atom and volumes by 2% on average. Its competing phases and elements may have used any of our builds. Put on one zero, their energies agreed within 0.13 meV per atom in nine of ten, but about one magnetic run in fifty ended in another state."}, "notes": ["A learned potential took the relaxation's first steps, and DFT finished it. No distortion of lower symmetry was looked for, except any that an order of spins or orbitals brings, so the crystal may be unstable against one.", "The values with spin–orbit coupling rest on a further run, with no atom moved and the spins started along c. All the others leave it out. In our tests on six compounds, our DFT code and VASP differed by 0.01 eV per atom on average in the coupling's effect on the formation energy.", "The hull is built from a list of measured and predicted phases of these elements, in the same method. Most of those were relaxed by a learned potential and then loosely by DFT, which in a few left the potential's cell as it was.", "In our tests the cohesive energies of 22 transition metals missed by 0.4 eV per atom on average, and a compound carries its elements' errors in proportion.", "The states at the Fermi level are averaged over about 0.1 eV.", "A label such as Pt1 counts that element's sites, in the structure's order.", "The formation energy is relative to ferromagnetic bcc Fe and fcc Pt.", "r²SCAN puts the magnetic metals Cr, Fe and Co too low in energy beside many of their compounds, so one that has been made can seem unstable, most of all where that element is among its competing phases. In our tests, the formation energies of CoSb, Co₂P, Zr₂Co, HfCo₂, FeGe, FeSi and Cr₃Si lay about 0.1 to 0.2 eV per atom above measured ones, but those of Pt's alloys with Cr or Fe (CrPt₃, FePt, FePt₃ and Fe₃Pt) lay about as far below.", "r²SCAN can give a metal moments that are too large, or that the real one lacks, and can choose the wrong order."], "structure": {"cell": {"a": 9.508, "b": 4.744, "c": 7.138, "beta": 112.22}, "sites": [["Fe", "4c", 0.105, 0, 0.2124], ["Pt", "2a", 0, 0.5288, 0], ["Pt", "2b", 0, 0.1572, 0.5], ["Pt", "4c", 0.1017, 0.6555, 0.7004], ["Pt", "4c", 0.1881, 0.1546, 0.9076], ["Pt", "4c", 0.2001, 0.5031, 0.3947]], "relaxed_in": "r²SCAN", "before_relaxation": {"source": "a calculated one from the Alexandria database", "space_group": "C2", "cell": {"a": 9.586, "b": 4.776, "c": 7.192, "beta": 112.34}, "sites": [["Fe", "4c", 0.1046, 0, 0.2101], ["Pt", "2a", 0, 0.5222, 0], ["Pt", "2b", 0, 0.1592, 0.5], ["Pt", "4c", 0.1015, 0.6588, 0.7007], ["Pt", "4c", 0.19, 0.1577, 0.906], ["Pt", "4c", 0.1999, 0.5036, 0.3954]]}}, "values": {"formation_energy_eV_per_atom": -0.165, "energy_above_hull_meV_per_atom": 89, "cohesive_energy_eV_per_atom": 5.64, "band_gap_eV": 0.0, "states_at_fermi_level_per_eV_per_atom": 0.61, "unenhanced_sommerfeld_coefficient_mJ_per_K2_per_mol_of_atoms": 1.45, "density_g_per_cm3": 18.63, "volume_Å3_per_atom": 14.9, "magnetic_order": "ferromagnetic", "kind_of_order_is_decided_in_this_method": true, "net_moment_μB_per_formula_unit": 4.88, "formation_energy_with_spin_orbit_eV_per_atom": -0.149, "band_gap_with_spin_orbit_eV": 0.0, "states_at_fermi_level_with_spin_orbit_per_eV_per_atom": 0.66, "dimensions_of_bonding": 3, "is_polar": true, "nearest_neighbours_Å": {"Fe–Pt": 2.67}, "neighbours": {"Fe": "11 Pt at 2.67 to 2.93 Å and 1 Fe at 2.93 Å [anticuboctahedron]", "Pt1": "4 Fe (2 at 2.67 and 2 at 2.91 Å) and 8 Pt at 2.73 to 2.85 Å [anticuboctahedron]", "Pt2": "2 Fe at 2.71 Å and 10 Pt at 2.74 to 2.82 Å [anticuboctahedron]", "Pt3": "2 Fe at 2.72 and 2.80 Å and 10 Pt at 2.73 to 2.78 Å [anticuboctahedron]", "Pt4": "3 Fe (1 at 2.68, 1 at 2.69 and 1 at 2.93 Å) and 9 Pt at 2.75 to 2.85 Å [anticuboctahedron]", "Pt5": "3 Fe (1 at 2.68, 1 at 2.71 and 1 at 2.72 Å) and 9 Pt at 2.74 to 2.83 Å [anticuboctahedron]"}, "lowest_mixture_of_other_formulas": [{"formula": "FePt5", "space_group": "Cmmm", "share_of_atoms": 0.6, "formation_energy_eV_per_atom": -0.225, "structure_is_from": "OQMD"}, {"formula": "FePt3", "space_group": "Pm-3m", "share_of_atoms": 0.4, "formation_energy_eV_per_atom": -0.297, "structure_is_from": "the Materials Project"}], "energy_above_that_mixture_meV_per_atom": 89}, "notes_on_the_results": {"notes": ["Another structure of this formula, one from Alexandria in space group I4/m, lies 24 meV per atom below the crystal. That structure has a formation energy of −0.189 eV per atom and 14.8 Å³ per atom, and is listed with 5 atoms in its primitive cell. On its own mesh of k-points, that structure's gap is zero in r²SCAN."]}, "run_times": {"relaxation_and_ground_state": ["The learned potential PET-OMat, first guess at the structure, which DFT may not use (10 atoms): 8 s on 4 vCPUs (Intel Xeon).", "Our DFT code, r²SCAN single point, 2 runs (10 atoms): 25 s (72 k-points, spin-polarised) and 34 s (240 k-points, light settings) on 4 vCPUs (Intel Xeon).", "Our DFT code, r²SCAN single point, 16 runs (spin-polarised): from 14 s (10 atoms, 240 k-points, light settings) to 79 s (20 atoms, 363 k-points) on 16 vCPUs (AMD EPYC), summing to 8.4 min.", "Our DFT code, r²SCAN relaxation, 3 runs (spin-polarised): from 31 s (10 atoms, 288 k-points, 4 steps) to 1.9 min (20 atoms, 363 k-points, 4 steps) on 16 vCPUs (AMD EPYC), summing to 3.6 min.", "Our DFT code, r²SCAN single point with band energies (10 atoms, 756 k-points, bands at 444 k-points, spin-polarised): 87 s on 16 vCPUs (AMD EPYC).", "Our DFT code, r²SCAN single point with density of states (10 atoms, 135 k-points, 1,080-point k-mesh for the density of states, spin-polarised): 36 s on 16 vCPUs (AMD EPYC).", "Our DFT code, r²SCAN+SOC single point with density of states (10 atoms, 135 k-points, 1,080-point k-mesh for the density of states): 2.3 min on 16 vCPUs (AMD EPYC).", "Together these used 4.4 vCPU-hours."]}}